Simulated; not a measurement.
{"formula": "Ag5GaTe6", "space_group": "C2/m", "property": "optical response and colour of a metal", "method": {"name": "r²SCAN+rVV10", "program": "dft", "known_error": "In our tests on 21 metals, its reflectance near 633 nm missed the measured one by 4 percentage points in the median, but by 19 to 28 in copper, TiN and AuAl₂, and in an earlier test by 38 in VN."}, "notes": ["The spectrum is that of independent particles, without local fields or spin–orbit coupling. The free electrons' damping isn't calculated, but taken as 0.1 eV. The transitions between bands are smeared by 0.1 eV, and their lifetimes, which would smooth peaks and dips, are left out.", "A reflectance is a flat surface's at normal incidence, and the colour is that of its mirror reflection in daylight. They and ε are means over polarisations. The film is free-standing and has that mean ε, and the sunlight is AM1.5G. The sphere is far smaller than the wavelength, and a value for a range is a mean over photon energy. The dip is the lowest clear local minimum from 390 to 750 nm, and its place is only rough.", "r²SCAN+rVV10 puts the filled d bands of Ag too high, so any transitions from them begin too low, in a true metal by some tenths of an eV.", "The lowest plasmon is taken as the first energy at which ε₁ rises through zero with an ε₂ under 2, or under 5 if that zero is sharp. The strongest peak of energy loss can lie far higher. Over 8 eV ε₁ often grazes zero, so the plasmon can be many eV wide, and another zero could have counted. Its energy hasn't been tested against measurement."], "values": {"unscreened_plasma_energy_of_free_electrons_eV": 3.71, "least_unscreened_plasma_energy_over_polarisations_eV": 3.41, "polarisation_of_plasmon_and_onset": "in the direction in which the crystal conducts best", "lowest_plasmon_eV": 15.0, "interband_onset_eV": null, "reflectance_percent": {"450 nm": 32, "550 nm": 38, "633 nm": 47, "650 nm": 50}, "permittivity_at_633_nm": {"ε1": -2.6, "ε2": 6.9}, "dip_in_reflectance": {"wavelength_nm": 450, "reflectance_percent": 32}, "interband_ε2": {"0.5 eV": 125, "0.75 eV": 61, "1 eV": 30, "1.25 eV": 14, "1.5 eV": 8.6, "2 eV": 6.9, "3 eV": 8.3, "5 eV": 6.8}, "plasmonic_quality_−ε1/ε2_at_633_nm": 0.38, "colour_CIELAB": {"L*": 69, "a*": 4, "b*": 7, "C*": 8}, "sunlight_absorbed_by_an_opaque_piece_percent": 39, "daylight_through_a_10_nm_film_percent": 48, "width_of_hyperbolic_range_eV": 0.0, "absorption_of_a_small_sphere_in_water_um2_per_um3": {"400 to 700 nm": 25, "700 to 1350 nm": 6.8}, "mean_interband_ε2_from_800_to_2500_nm": 41}, "structure": {"cell": {"a": 7.177, "b": 12.263, "c": 7.117, "beta": 110.32}, "sites": [["Ag", "2a", 0, 0, 0], ["Ag", "4g", 0, 0.3393, 0], ["Ag", "4h", 0, 0.1716, 0.5], ["Ga", "2d", 0, 0.5, 0.5], ["Te", "4i", 0.2335, 0, 0.7283], ["Te", "8j", 0.2271, 0.3372, 0.7547]], "relaxed_in": "r²SCAN+rVV10", "starting_structure": "a calculated one from the Alexandria database"}, "ground_state": {"method": "r²SCAN+rVV10", "program": "dft", "energy_above_hull_meV_per_atom": 67, "magnetic_order": "none"}, "notes_on_the_results": {"notes": ["The free electrons' plasma energy is 3.71 eV (3.9 at 45° from c, 3.8 along b and 3.4 at 25° from a). The plasmon is given for light polarised in the direction in which the crystal conducts best. That polarisation's ε₁ first rises through zero at 2.32 eV, but with an ε₂ of 7.6 that is too damped to count as a plasmon. The lowest zero that is sharp, or has little loss, is the plasmon at 15.00 eV.", "Up to 8 eV, the mean ε₂ of the transitions between bands has local peaks of 14 at 3.8 eV and 4.6 at 7.6 eV. For light polarised in the direction in which the crystal conducts best, the ε₂ of the transitions between bands is already over 1 at 0.3 eV, the lowest energy that is looked at, so no onset is given. A clear window, in which it stays under 1 just above the plasmon, is looked for only where the plasmon lies under 5 eV.", "At 633 nm, by axis, ε is −4.7 + 6.4i at 53° from a, −2.3 + 6.6i along b and −0.78 + 7.7i at 32° from c. Depending on the polarisation, the reflectance runs from 40 to 56%, a contrast of 15 points by the unrounded values.", "Between 0.5 and 5 eV, a small sphere of it in water absorbs with its most prominent peak at 1.96 eV, where its cross-section for each volume is 29 μm² per μm³ and ε is −4.7 + 6.4i for the polarisation that absorbs most. By 5 eV that cross-section has risen further, to 78. The sphere's plasmon needs ε₁ near −3.5 and a small ε₂.", "From 2.02 eV to 2.41 eV, ε₁ is negative for one polarisation and positive for another, and that is the widest of several such stretches. But to count as hyperbolic it has to be larger in size than ε₂ in both, and no such range is 0.05 eV wide. Within that stretch it comes nearest at 2.23 eV, where ε is −1.2 + 7.1i at 40° from a and 1.4 + 8.5i at 20° from c."]}, "run_times": {"this_property": ["r²SCAN+rVV10 single point with independent-particle optics (12 atoms, 6×6×6 k-mesh, 186 bands, k·p interpolation between the k-points): 2.1 min on 16 vCPUs (Intel Xeon)."]}}